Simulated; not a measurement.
{"formula": "ScRhF6", "space_group": "R-3", "property": "point defect", "of": {"defect": "Zn on Sc's site"}, "method": {"name": "r²SCAN supercell at one k-point, searched from several starting structures in PBEsol, corrected for its size, and set against HSE06's band edges", "program": "VASP 6.6.1, with our DFT code for the band edges and the permittivity, and pydefect 0.10.1 for the correction", "known_error": "Twenty-four acceptors' levels were 0.26 eV from measured ones on average, and mostly too deep, and localised holes were up to 0.8 eV too deep; formation energies were 0.5 eV off for Schottky and Frenkel pairs, nearly all in halides, and a like calculation of neutral oxygen vacancies was 0.8 eV off."}, "notes": ["Charges from +1 to −1 were calculated, in a supercell of 64 atoms whose images lie 10.2 Å apart. There, at one k-point, VASP relaxed seven defect structures with PBEsol, and then, with r²SCAN, the best at each charge that the defect held. A relaxation stops, often at its first step in the second functional, once it is predicted to gain under 4 meV more in the first or 8 meV in the second, and that gain is counted. One that runs out of steps may have up to 50 meV left. The size correction (after Kumagai and Oba) uses a static permittivity of 6.0 to 6.7 by axis.", "The remaining notes are on the crystal's structure and ground state.", "In our tests on compounds of Rh, Ir, Pd, Pt or Au with oxygen or a halogen, the gap in r²SCAN was typically 30 to 50% narrower than HSE06's, which may itself be too wide."], "caution": "Some of these results are doubtful; see the notes after them.", "values": {"host_band_gap_eV": 4.32, "stable_charges": [0, -1], "further_charges_may_be_stable": true, "transition_levels": [{"charges": "0/-1", "above_valence_band_eV": 1.74, "below_conduction_band_eV": 2.58, "kind": "hole localised at the defect"}], "formation_energy_with_fermi_level_at_valence_band_top_eV": {"+1": 0.24, "0": -0.05, "-1": 1.69}, "formation_energy_with_fermi_level_in_mid_gap_eV": -0.47, "growth_for_these_energies": {"favours_the_defect": "most", "chemical_potentials_from_elements_at_0_K_eV": {"Zn": -5.07, "Sc": -12.97}, "in_equilibrium_with": ["the phases into which the crystal would decompose, in its place", "solid ZnRhF₆ from the Materials Project"]}, "unpaired_electrons": {"0": 1, "-1": 0}, "capture_of_a_carrier": {"charge_before": 0, "captures": "electron", "zero_phonon_line_eV": 2.58, "relaxation_energy_eV": 1.01, "mean_phonon_energy_meV": 72, "huang_rhys_factor": 14.0, "classical_barrier_to_nonradiative_capture_eV": 0.61, "emission_peak_if_radiative_eV": 1.57, "emission_width_at_300_K_eV": 0.68}}, "structure": {"cell": {"a": 5.121, "c": 13.945}, "sites": [["Sc", "3a", 0, 0, 0], ["Rh", "3b", 0, 0, 0.5], ["F", "18f", 0.0053, 0.3712, 0.2494]], "relaxed_in": "r²SCAN", "starting_structure": "a calculated one, made by putting other elements into a structure from the Materials Project or the Crystallography Open Database and relaxing it with the learned potential PET-OMat"}, "ground_state": {"method": "r²SCAN", "program": "our DFT code", "energy_above_hull_meV_per_atom": 22, "magnetic_order": "none"}, "notes_on_the_results": {"notes": ["Aligned by the mean electrostatic potential, HSE06's valence-band top lies 1.22 eV below r²SCAN's, and its conduction-band bottom 0.75 eV above r²SCAN's, whose gap is 2.35 eV with the supercell's settings. Unless it is said below, a deep level stays put while those edges move, so its depth changes by that edge's shift.", "At the level (0/−1) the hole is localised on a single Rh (one with 6 F neighbours). Its energy is taken from the orbital that it empties, in the distorted cell with that orbital filled, since r²SCAN would spread it out, and moves with the valence-band top from r²SCAN to HSE06. It isn't known whether the defect can turn positive, since no starting structure put a second hole into the first one's distortion.", "At a charge of −1, it has 6 F at 2.03 Å, where Sc had 6 F at 2.02 Å. At a charge of 0 the defect has the localised hole. 76% of its orbital is on one Rh, with 10% on one F nearby. The Rh's 6 bonds to F, of 1.95 to 2.01 Å, shorten by between 0.02 and 0.09 Å.", "These energies put the crystal 22 meV per atom above its competing phases, which is within the functional's error, so the chemical potentials are those at which those phases coexist.", "At a charge of 0 the defect can capture an electron from the conduction-band bottom, which frees 2.58 eV. The atoms then move, by 1.8 amu^½ Å in mass-weighted distance, and give 1.01 eV to phonons, so the emission peaks at 1.57 eV. Of that relaxation, 0.36 eV is the correction for the cell's size, mostly for the ions' polarisation beyond it. The motion and its forces are only those within the cell. By the forces that set off that motion, the phonons' mean energy is 72 meV, and so the Huang–Rhys factor is 14. That makes the band 0.64 eV wide at half its height in the cold, and 0.68 eV at 300 K. The two states' parabolas cross 0.61 eV up, which is the classical barrier to capture without light. Any error in HSE06's gap passes into these energies. Stiff modes rule the phonons' mean energy, so the Huang–Rhys factor is a lower bound. The electron is taken from its band's edge, though by this method it first traps itself in this crystal, by 1.33 eV, which would lower the zero-phonon line by as much. In our tests in GaN, this method's emission peaks were 0.15 to 0.9 eV too low.", "By this method a hole also traps itself in the perfect crystal, by 1.03 eV, so no more than the rest of its depth binds it to the defect.", "F₂ is taken as no richer than at 1000 K and 1 bar, and all else is at 0 K. With the Fermi level less than 2.63 eV below the conduction-band bottom its energy is below zero, so it would form until it had pushed the Fermi level back. When neutral it costs about nothing, so it mixes freely with the host.", "At a charge of +1, where it isn't stable, the last carriers may be the band's own, which only so small a cell holds near the defect. Only the nearest neighbours are listed, so longer bonds may be left out. In such a compound of Rh, HSE06's gap may be too wide as well as too narrow, and the levels' depths err with it. The edges' error also passes into the formation energies of charged states, and of those with a shallow or localised carrier."]}, "run_times": {"this_property": ["Our DFT code, r²SCAN single point (8 atoms, 98 k-points): 6 s on 4 vCPUs (Intel Xeon).", "Our DFT code, HSE06 single point with band energies (8 atoms, 98 k-points, bands at 3 k-points): 28 s on 16 vCPUs (Intel Xeon).", "Our DFT code, r²SCAN single point with band energies (8 atoms, 6×6×6 k-mesh, bands at 4 k-points): 6 s on 4 vCPUs (Intel Xeon).", "Our DFT code, r²SCAN DFPT Γ-point phonons, permittivity and Born charges with their ground state (8 atoms, 162 k-points, 648-point k-mesh for the field's response in a reduced basis): 2.9 min on 16 vCPUs (Intel Xeon).", "pydefect, finite-size charge corrections, 12 runs: 2 to 3 s each on 4 vCPUs (AMD EPYC), summing to 27 s.", "Its runs, timed or not, include those on the perfect crystal, and any on an element, but not those behind its hull of competing phases."]}}